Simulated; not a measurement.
{"fragment": "Al(C2H5)3", "formula": "AlC6H15", "covered_by": "acac*, 4 in the cell, or 2.4 a nm²", "abbreviations": {"acac": "acetylacetonate, C5H7O2"}, "face": "NiAl(110)", "about": "Part of a network of reactions for the thermal atomic layer deposition of NiAl on itself. The slab was cut from the crystal at rev-vdW-DF2's lattice (a = 2.881 Å), and is 6.2 Å thick, with its lowest 50% of atoms held and Al and Ni outermost. In rev-vdW-DF2 it had the lowest surface energy of 8 endings of 5 low-index faces that aren't polar, each in its smallest cell, at chemical potentials midway between those of the film's equilibria with its two neighbouring solids. In rev-vdW-DF2's tests of this slab with Cl, CO and an adatom, a finer k-mesh than the energies' moved an energy of adsorption by up to 0.02 eV (1.2%), a wider cell (where the site was the same) by 0.01 eV (1.1%), and more held layers by 0.04 eV (2.9%), where the percentages are of those energies' mean size.", "method": "Plane-wave PAW DFT in our DFT code. rev-vdW-DF2 made the structures and vibrations, from starts that learned potentials proposed, and r²SCAN+rVV10, optB88-vdW and RPBE are single points on those structures. optB88-vdW is close kin to rev-vdW-DF2, so their agreement shows little. RPBE has no dispersion, so it binds large fragments too weakly, to the slab and to each other. A star marks what is adsorbed. Energies are electronic, with no zero-point energy unless they say so. PET-MAD ran with D3 dispersion. The slab is Al56Ni56, with its lowest 56 atoms held, in a cell of 1.64 nm² by 27.5 Å, with a dipole correction. Its k-mesh is 2×2 shifted for structures and 3×3 for energies, which are extrapolated from a Gaussian smearing of 0.2 eV. Each energy had a search for lower electronic states. rev-vdW-DF2's also tested for a magnet, and the other methods have spin only where it found one. In a bond or a structure the slab's atoms are marked (s) and the layer's (l), and z is from the slab's highest atom under the layer alone. Atoms count as bonded within 1.22 times the sum of their covalent radii plus 0.1 Å, and hollows of different stacking aren't told apart. Wavenumbers are with the slab held still, so by the reduced mass the stretch of a bond to one of its atoms is too low, by up to about half where that atom is much the lighter. The layer is held still too, so the stretch of a heavy atom's bond to one of its light atoms can be several times too low. The layer's copies are spectators, and whatever the equation names is added to them. Every structure has that same count, which stay whole on the slab but are arranged anew, and its energy is taken against the layer alone, as its own search arranged it, which needn't be the lowest way. What is added can squeeze the spectators into the rest of a small cell, which can cost more than on a wide face at this coverage. Only a metal atom that is added, bare or in a complex, may bond to spectators, and not if one of its ligands is their like. Any other bond to one counts as another species, and so as another step. Whether such a layer would form, or last at a process's temperature, isn't tested here.", "the_layer_alone_in_rev-vdW-DF2": {"copies_by_their_bonds": {"O to 1 Al (×2)": 4}}, "known_errors": ["Against 9 binding energies of H, O and small molecules on Ru, Rh and Ir, derived from measurements, the mean absolute error was 0.33 eV (29% of the mean size) in rev-vdW-DF2, 0.49 (43%) in r²SCAN+rVV10, 0.33 (29%) in optB88-vdW and 0.29 (25%) in RPBE. In rev-vdW-DF2, all of them were too strong. RPBE's error is mostly that of NH₃ and two alkanes, which it binds too weakly or not at all. In rev-vdW-DF2, 7 differences between them of over 0.2 eV (0.61 on average) were 25% off, and 100% had the right sign. So rev-vdW-DF2 missed our pass mark (0.2 eV and 25%, with differences under 50% off and 85% right in sign). Trends between faces are barely tested. No measured case had a halogen, a precursor or a large ligand, or was on Mo or a compound.", "In all 26 whole reactions that were checked against tabulated enthalpies (of metal halides, carbonyls and RuO₄), all four methods put the way from the gaseous precursor to the film too far uphill, by a mean 1.6 to 1.9 eV a molecule (47% to 57% of the mean size). Their spread doesn't show this error, and how it's shared among the steps is unknown.", "That check is of clean faces. Among spectators only two values were checked, water's binding among O on Ru and CO's barrier to burning among O on Rh (with 0.44 of a layer, against the measured 0.5), and the mean absolute error was 0.18 eV (20% of the mean size) in rev-vdW-DF2, 0.33 (37%) in r²SCAN+rVV10, 0.18 (21%) in optB88-vdW and 0.27 (30%) in RPBE. These are too few for a pass.", "A lower arrangement may exist. A fragment that is no step's reactant has seldom had such a start.", "Of 161 random states and tops on covered faces, a search twice as long from another seed found one lower by over 0.1 eV for 29 (18%), by 1.12 eV at most, and only a higher one for 25. It found one for 1 of the 2 that had none.", "In 14 random cases with no spin in the narrower cells, VASP's r²SCAN+rVV10 gave the saddles' heights over their two ends within 0.008 eV of this program's on average (1.0% of their mean size), and 0.04 eV at worst."], "search": "The learned potential PET-MAD relaxed 56 starts, and then 48 changes to the lowest. The starts brought the free molecule down onto the layer or into a hole in it, or took its poses from the clean face, so a lower form may lie behind a barrier. Some were set aside, as it broke up (5 starts). Another learned potential relaxed the lowest again. DFT relaxed 5 of the proposed structures.", "reaction": "Al(C2H5)3(g) → Al(C2H5)3*", "its_energy_eV": {"covered": {"rev-vdW-DF2": -0.7, "r²SCAN+rVV10": -1.12, "optB88-vdW": -0.75, "RPBE": 2.69, "range": "3.81 eV, 290% of their mean size (0.42 eV without RPBE)", "signs": "differ, but only by RPBE's"}, "clean": {"rev-vdW-DF2": -1.2, "r²SCAN+rVV10": -1.37, "optB88-vdW": -1.25, "RPBE": 0.16}}, "rise_from_the_clean_face_eV": {"rev-vdW-DF2": 0.49, "r²SCAN+rVV10": 0.26, "optB88-vdW": 0.5, "RPBE": 2.53, "range": "2.27 eV, 240% of their mean size (0.24 eV without RPBE)", "signs": "agree"}, "entrance": {"about": "A rough estimate of what it costs to get through the layer. PET-MAD pressed the molecule through the layer onto the slab and lifted it off in several ways, and DFT relaxed only the highest point of the lowest one or two, with the height of its centre held and springs that keep its bonds from stretching far, which can raise it. A point whose layer then moved by over 0.8 Å is passed over, so the easiest way in may be lower. It lay 1.7 Å from the slab. That is no saddle, it includes any rearranging of the layer, and the factor has no entropy. In rev-vdW-DF2 it takes 2.0 eV/Å to hold it there, so it's on a steep slope, and the top lies elsewhere. The layer moved by up to 0.6 Å in that relaxation, so a point further in may lie higher.", "above_the_free_molecule_eV": {"rev-vdW-DF2": 0.51, "r²SCAN+rVV10": 0.07, "optB88-vdW": 0.45, "RPBE": 3.9, "range": "3.83 eV, 311% of their mean size (0.44 eV without RPBE)", "signs": "agree"}, "°C": [200, 300, 400], "log10_Boltzmann_factor": {"rev-vdW-DF2": [-5.5, -4.5, -3.9], "r²SCAN+rVV10": [-0.7, -0.6, -0.5], "optB88-vdW": [-4.8, -3.9, -3.4], "RPBE": [-41.5, -34.3, -29.2], "range": [40.8, 33.7, 28.7], "range_without_RPBE": [4.8, 3.9, 3.4]}}, "in_rev-vdW-DF2": {"bonded": "no bond to the slab; Al to a spectator's O", "bonded_on_the_clean_face": "Al to 2 Al and 2 Ni; C to 1 Al", "bonds_to_the_slab_Å": "none, and the nearest contact is 2.64 Å", "own_bonds_Å": {"Al1–C2": 2.0, "C2–C5": 1.52, "Al1–C9": 2.0, "C9–C12": 1.54, "Al1–C16": 2.01, "C16–C19": 1.54}, "bader_charge_e": -0.02, "bader_charges_e": {"Al1": 2.32, "C2": -0.61, "C5": 0.01, "C9": -0.6, "C12": 0.03, "C16": -0.61, "C19": 0.04}, "work_function_eV": {"the_layer_alone": 3.18, "with_it": 4.05}, "wavenumbers_cm-1": "40 59 74 83 95 104 117 134 138 142 153 169 189 221 266 289 312 328 488 529 566 595 612 625 883 890 898 914 920 938 968 989 1004 1141 1157 1170 1204 1213 1223 1344 1354 1361 1375 1396 1401 1416 1437 1444 1445 1454 1458 2806 2850 2877 2889 2902 2903 2904 2914 2920 2925 2946 2949 2951 2970 2978", "to_the_nearest_spectators_Å": ["Al1–O(l) 1.97", "H8–H(l) 2.05", "H17–H(l) 2.24"], "structure_Å": "Al1 0.00 0.00 3.54; C2 1.09 -1.60 3.05; H3 1.61 -1.38 2.09; H4 1.90 -1.76 3.79; C5 0.28 -2.89 2.90; H6 -0.12 -3.24 3.86; H7 0.86 -3.73 2.46; H8 -0.58 -2.75 2.23; C9 -1.58 -0.51 4.67; H10 -2.12 -1.32 4.16; H11 -2.32 0.30 4.80; C12 -1.11 -1.01 6.05; H13 -0.40 -1.84 5.95; H14 -1.94 -1.37 6.68; H15 -0.60 -0.22 6.62; C16 1.21 1.38 4.37; H17 1.90 0.72 4.94; H18 1.85 1.85 3.60; C19 0.71 2.47 5.34; H20 0.00 2.06 6.08; H21 1.53 2.93 5.91; H22 0.19 3.29 4.82; O(l) -0.71 0.50 1.77; H(l) -2.54 -3.32 2.44; H(l) 4.06 0.47 4.39"}, "notes": ["Some of the clean face's values are from a cell of another width.", "Al(C2H5)3* is bound differently on the clean face (Al to 2 Al and 2 Ni; C to 1 Al), so the two faces' values are of unlike states."], "run_times": ["a search for a fragment's layers with the learned potential PET-MAD (224 atoms): 5,037 s on 16 vCPUs (AMD EPYC).", "anneals by molecular dynamics, and relaxations with a learned potential, and not DFT (168 atoms): 86 s on one shared H100.", "relaxations with a learned potential, and not DFT, 2 runs (168 to 190 atoms): 3 to 4 s each on one shared H100.", "rev-vdW-DF2 relaxation of a slab in our DFT code, 9 runs (168 to 190 atoms): 335 to 1,097 s each on 16 vCPUs (AMD EPYC, Intel Xeon).", "rev-vdW-DF2 single point on a slab in our DFT code, with a search for lower electronic states, 6 runs (168 to 190 atoms): 87 to 1,353 s each on 16 vCPUs (AMD EPYC, Intel Xeon).", "a search for a fragment's poses with the learned potential PET-MAD (134 atoms): 1,502 s on 16 vCPUs (AMD EPYC).", "a search for a fragment's poses among spectators with the learned potential PET-MAD (190 atoms): 3,359 s on 16 vCPUs (AMD EPYC).", "r²SCAN+rVV10 single point on a slab in our DFT code, with a search for lower electronic states, 4 runs (168 to 190 atoms): 252 to 547 s each on 16 vCPUs (AMD EPYC, Intel Xeon).", "optB88-vdW single point on a slab in our DFT code, with a search for lower electronic states, 4 runs (168 to 190 atoms): 88 to 420 s each on 16 vCPUs (AMD EPYC, Intel Xeon).", "RPBE single point on a slab in our DFT code, with a search for lower electronic states, 4 runs (168 to 190 atoms): 62 to 292 s each on 16 vCPUs (AMD EPYC, Intel Xeon).", "rev-vdW-DF2 force constants of an adsorbate by finite differences in our DFT code, 4 runs (190 atoms): 1,124 to 1,613 s each on 16 vCPUs (AMD EPYC, Intel Xeon).", "rev-vdW-DF2 relaxation with a molecule's height held in our DFT code, with the learned potential PET-MAD choosing the steps, 2 runs (190 atoms): 562 to 1,575 s each on 16 vCPUs (AMD EPYC, Intel Xeon)."]}